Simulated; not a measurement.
{"formula": "Y2PTe", "space_group": "P6_3/mmc", "property": "surface energy and work function", "of": {"face": "(1 0 -1 0)", "termination": "Te (out of Y2Te), with 2 Y (out of Y2Te) at 1.18 Å and 2 P at 2.37 Å beneath it as cut"}, "method": {"name": "r²SCAN+rVV10 on a slab", "program": "dft", "known_error": "In our r²SCAN tests, work functions were 0.2 eV too low on average and up to 0.7 (37 faces of 16 crystals), and five elements' mean surface energies within 21% of measurement; compounds' are untested."}, "notes": ["The surface stress is rough: in our test on one face of a metal, it went from 0.8 to 1.9 N/m with the mesh and the thickness.", "The cut isn't flat, but goes round some atoms.", "The cut breaks 6.9 Y–P (2.80 Å) and 6.9 Y–Te (3.13 Å) bonds per nm², for the two new faces together.", "The slab is bare and stoichiometric. A learned potential (PET-OMat) chose its cut and starting positions, from which r²SCAN+rVV10 relaxed it, with its middle held. A reconstruction may have been missed, and no other thickness was tried.", "The values leave out spin–orbit coupling."], "caution": "The crystal's structure or ground state is in some doubt; see the notes after the results.", "values": {"surface_energy_J_per_m2": 1.07, "work_function_eV": 3.47, "tensile_surface_stress_averaged_over_directions_N_per_m": 1.0, "outer_atoms_move_out_from_slab_middle_A": {"Te": 0.08}}, "structure": {"cell": {"a": 4.099, "c": 14.135}, "sites": [["Y", "4f", "1/3", "2/3", 0.6052], ["P", "2a", 0, 0, 0], ["Te", "2c", "1/3", "2/3", 0.25]], "relaxed_in": "r²SCAN+rVV10", "starting_structure": "a guess, made by putting other elements into another crystal's structure, and relaxing or resizing it with learned potentials", "slab": {"atoms": 24, "thickness_A": 10.6, "surface_cell": {"a": 4.1, "b": 14.13, "gamma": 90.0}}}, "ground_state": {"method": "r²SCAN+rVV10", "program": "dft", "energy_above_hull_meV_per_atom": 0, "magnetic_order": "none"}, "notes_on_the_results": {"notes": ["The remaining notes are on the crystal's structure and ground state.", "Learned potentials relaxed some other structures of this formula and put them higher, and DFT didn't calculate them, so one may still be lower."]}, "run_times": {"this_property": ["The learned potential PET-OMat, first guess at the structure, which DFT may not use (8 atoms): 9 s on 4 vCPUs (AMD EPYC).", "The learned potential PET-OMat, screening and relaxations of candidate slabs, 3 runs (at most 112 atoms): from 18 s (1 face) to 2.5 min (13 faces) on 16 vCPUs, summing to 3.5 min.", "r²SCAN+rVV10 relaxation in a fixed cell, 4 runs (cell with vacuum, 4 steps): from 33 s (24 atoms, 27 k-points) to 3.0 min (48 atoms, 15 k-points) on 16 vCPUs, summing to 4.9 min.", "r²SCAN+rVV10 single point, 8 runs: from 28 s (16 atoms, 560 k-points) to 2.2 min (48 atoms, 28 k-points, cell with vacuum) on 16 vCPUs, summing to 7.1 min.", "Together these used 4.1 vCPU-hours.", "These runs were for 4 cuts of its faces together."]}}